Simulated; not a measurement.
{"property": "core-level binding energies and their shifts (XPS)", "surface": "bare Si(111), with adatoms and rest atoms (2×2)", "species": "Hacac (acetylacetone (enol)), adsorbed whole. 1 of its O is bonded to 1 Si of the surface; 1 of its C is bonded to 1 Si of the surface. Within the adsorbate 1 O–H bond opened and 1 O–H bond formed.", "structure_from": "r²SCAN+rVV10 in our DFT code relaxed it, after a search with a learned potential. It's the lowest structure found in which the adsorbate stays whole, but the search also met a lower product of a reaction. In that functional it lies at -1.96 eV from the clean slab and the free adsorbate.", "series": ["Core levels after adsorption of Hacac on Si(111), changing how the surface is ended"], "slab": "The slab was cut from the bulk crystal, with 3 bilayers, adatoms on T4 sites and an H-capped back. The lowest bilayer and its H are held. Here its cell has 75 Si, 20 H, 5 C and 2 O in all, on 1.54 nm², which makes 0.65 of the added species per nm². The (2×2) pattern is a model of the real face's larger 7×7 reconstruction.", "definition": "A binding energy is the energy that takes one electron out of that atom's core shell, with the other electrons relaxed and the nuclei held, as in the main line of an X-ray photoelectron spectrum (XPS). It counts from the clean face's vacuum level, with the substrate's own lines held where they are on the clean face, as spectra are aligned in practice. A measured spectrum counts from the sample's Fermi level, and so lies several eV lower, so it's the distances between the lines here, the substrate's included, that compare with one. A shift is this line less the other, so that a positive one is a higher binding energy. Its initial-state part is the change in the depth of the shell's Kohn–Sham level without a hole, and its final-state part is the rest, which is negative where the hole is better screened. Satellites, multiplets and vibrations are left out.", "method": "Plane-wave PAW DFT in VASP 6.6.1, in r²SCAN, HSE06 and PBEsol, all on that one structure, with a cutoff of 450 eV, real-space projectors, Gaussian smearing of 0.05 eV, a shifted 2×2 mesh, and the Coulomb kernel cut off across the vacuum. The PAW files are Si_GW, H, C and O. Each energy is the difference of two self-consistent total energies, with and without the hole (ΔSCF). The hole is spherical and has no spin, and the rest of the core is frozen. The runs have no spin. The electron leaves the slab. Our own classical correction turns the thin slab, with a hole in every cell, into a thick solid with one hole. It treats the hole as a charge in a layered dielectric (after Komsa and Pasquarello, Phys. Rev. Lett. 110, 095505, 2013), whose permittivity is the slab's own answer to a field in r²SCAN. With a hole the bands' fillings are held, with few or no empty bands, so VASP's warnings of too few bands and of their order are expected. The energy is minimised until a step gains under 3 meV, or for at most 16 steps (twice, if those still gain over 30), in PBEsol from the ground state's orbitals, and then in each other functional from the last one's. That aims at the state which grows out of the ground state, though where the hole pulls an empty level down, electrons can drift into it. HSE06 took one point of that mesh, plus r²SCAN's change from there to the whole mesh. Charges are Bader's, from critic2, and count the hole's own. They're only a rough guide to a shift, since a hole makes its atom's basin swell, and the border between two atoms of one element moves easily. So a species' gain of Bader electrons overstates what the hole draws from the slab, most of all where its atom is bonded to the surface. A bond here is a distance within about 0.4 Å of the sum of two covalent radii.", "scale": "The calculation gives only differences, so each functional is made to match one measured line of each element, which no shift depends on: O 1s at 539.9 eV in H2O gas (as given by Ozaki et al., 2016); C 1s at 290.84 eV in CH4 gas (as given by Wang and Chong, 2025); Si 2p3/2 at 107.1 eV in SiH4 gas (our estimate from the 107.3 eV that Ozaki et al., 2016 give for Si 2p, which we take for the doublet's centre).", "known_errors": "Our lab check was on bare and ended faces of Si, Ge, diamond and SiC, small organic molecules on Si and Ge, and bare III–V faces. r²SCAN missed 31 measured shifts between two lines of one element in one sample by 0.12 eV on average, or 25% of their mean size (HSE06 by 0.12 eV and PBEsol by 0.14 eV), and by 0.6 at most, and had the right sign in 24 of the 25 of 0.2 eV or more. It missed 6 distances between lines of unlike elements by 0.17 eV on average, or 0.06% (HSE06 by 0.16 eV and PBEsol by 0.24 eV), and by 0.3 at most. In a change of those from one species or surface to another it missed by 0.23 eV, or 25% of the changes' mean size. That met our own marks. On the molecules by which we chose the PAW files, r²SCAN's shifts differed on average from those of all-electron PySCF, whose whole core relaxes, by 0.03 eV for O (2%; 8 molecules; 0.05 eV in the final-state part alone), 0.05 eV for C (1%; 10 molecules; 0.03 eV in the final-state part alone) and 0.18 eV for Si (7%; 6 molecules; 0.11 eV in the final-state part alone). In tests on a few insulators and semiconductors, a line moved by 0.03 eV on average and 0.16 at most with the holes twice as far apart, at the same coverage (21 holes, in PBEsol); by 0.03 eV on average and 0.10 at most with a thicker slab (9 holes, in PBEsol); by 0.01 eV on average and 0.08 at most with a finer k-mesh (15 holes, in PBEsol); by 0.03 eV on average and 0.13 at most with a cutoff of 600 eV and exact projectors (9 holes, in r²SCAN). No shift of a surface species from a free molecule was checked against measurements, and such a one also has the error of the face's vacuum level. The lines are for this coverage, and include the field of the species in the other cells. In three PBEsol tests outside metals, a quarter of the coverage moved a line by 0.14 to 0.37 eV, or 14 to 27% of the species' change to the vacuum level. A line also depends on its structure: bonds 0.02 Å shorter moved one molecule's Hf 4f by 0.22 eV.", "substrate": {"about": "Its own lines are of a hole on one atom near the clean slab's middle, which is only 4 Å under its outermost atoms, moved by their initial-state shifts to the mean of that element's atoms there.", "binding_energy_eV": {"Si 2p3/2": {"r²SCAN": 104.08, "HSE06": 104.1, "PBEsol": 104.23}}, "electronic_permittivity_in_the_slab's_middle_in_r²SCAN": 14.5, "change_of_the_vacuum_level_from_the_clean_face's_in_r²SCAN_eV": -0.26}, "lines": [{"line": "O 1s", "atom": "O1", "which_is": "O in Hacac, bonded to C, and to Si of the surface", "atoms_like_it_with_itself": 1, "bond_lengths_ang": {"C": [1.39], "surface Si": [1.71]}, "hydrogen_bonds": ["accepted from O, 1.95 Å from the H"], "height_over_the_clean_face's_outermost_heavy_atom_ang": 1.6, "binding_energy_eV": {"r²SCAN": 536.75, "HSE06": 536.65, "PBEsol": 536.83}, "shifts": [{"from": "free Hacac's O bonded to C", "eV": {"HSE06": -0.53, "PBEsol": -0.5}, "initial-state_part_in_r²SCAN_eV": 1.56, "final-state_part_in_r²SCAN_eV": -2.03}], "in_r²SCAN": {"bader_charge_without_and_with_the_hole_e": [-1.4, -0.83], "species'_gain_of_bader_electrons_with_the_hole": 0.3, "correction_for_the_hole's_images_already_included_eV": 2.06}}, {"line": "C 1s", "atom": "C2", "which_is": "C in Hacac, bonded to O and 2 C, and to Si of the surface", "atoms_like_it_with_itself": 1, "bond_lengths_ang": {"O": [1.42], "C": [1.5, 1.53], "surface Si": [2.02]}, "height_over_the_clean_face's_outermost_heavy_atom_ang": 1.0, "binding_energy_eV": {"r²SCAN": 290.62, "HSE06": 290.64, "PBEsol": 290.7}, "shifts": [{"from": "free Hacac's C bonded to O and 2 C (the one at 292.87 eV in r²SCAN, 1.31, 1.38 and 1.49 Å from its heavy neighbours)", "eV": {"r²SCAN": -2.25, "HSE06": -2.37, "PBEsol": -2.16}, "initial-state_part_in_r²SCAN_eV": -0.02, "final-state_part_in_r²SCAN_eV": -2.23}], "in_r²SCAN": {"bader_charge_without_and_with_the_hole_e": [-0.01, -0.79], "species'_gain_of_bader_electrons_with_the_hole": 0.41, "correction_for_the_hole's_images_already_included_eV": 2.04}}, {"line": "O 1s", "atom": "O3", "which_is": "O in Hacac, bonded to H and C", "atoms_like_it_with_itself": 1, "bond_lengths_ang": {"H": [0.97], "C": [1.42]}, "hydrogen_bonds": ["donated to O, 1.95 Å from the H"], "height_over_the_clean_face's_outermost_heavy_atom_ang": 1.3, "binding_energy_eV": {"r²SCAN": 536.84, "HSE06": 536.77, "PBEsol": 536.88}, "shifts": [{"from": "free Hacac's O bonded to H and C", "eV": {"r²SCAN": -1.85, "PBEsol": -1.84}, "initial-state_part_in_r²SCAN_eV": -0.14, "final-state_part_in_r²SCAN_eV": -1.71}], "in_r²SCAN": {"bader_charge_without_and_with_the_hole_e": [-1.2, -0.77], "species'_gain_of_bader_electrons_with_the_hole": 0.31, "correction_for_the_hole's_images_already_included_eV": 2.08}}, {"line": "C 1s", "atom": "C4", "which_is": "C in Hacac, bonded to 2 C and O", "atoms_like_it_with_itself": 1, "bond_lengths_ang": {"C": [1.34, 1.49], "O": [1.39]}, "height_over_the_clean_face's_outermost_heavy_atom_ang": 1.8, "doubt": "Its energy was slow to settle, probably as electrons drifted into a level that the hole pulls down. So every functional's value may include some or all of that transfer, and a measured line may be split, or lie higher. ", "binding_energy_eV": {"r²SCAN": 290.71, "HSE06": 290.75, "PBEsol": 290.75}, "shifts": [{"from": "free Hacac's C bonded to O and 2 C (the one at 292.87 eV in r²SCAN, 1.25, 1.43 and 1.50 Å from its heavy neighbours)", "eV": {"r²SCAN": -2.15, "HSE06": -2.33, "PBEsol": -2.09}, "initial-state_part_in_r²SCAN_eV": 0.12, "final-state_part_in_r²SCAN_eV": -2.27}], "in_r²SCAN": {"bader_charge_without_and_with_the_hole_e": [0.36, -0.65], "species'_gain_of_bader_electrons_with_the_hole": 0.34, "correction_for_the_hole's_images_already_included_eV": 2.11}}, {"line": "C 1s", "atom": "C5", "which_is": "C in Hacac, bonded to H and 2 C", "atoms_like_it_with_itself": 1, "bond_lengths_ang": {"H": [1.09], "C": [1.34, 1.5]}, "height_over_the_clean_face's_outermost_heavy_atom_ang": 1.5, "binding_energy_eV": {"r²SCAN": 288.92, "HSE06": 288.94, "PBEsol": 289.0}, "shifts": [{"from": "free Hacac's C bonded to H and 2 C", "eV": {"r²SCAN": -1.22, "HSE06": -1.22, "PBEsol": -1.24}, "initial-state_part_in_r²SCAN_eV": 0.78, "final-state_part_in_r²SCAN_eV": -2.0}], "in_r²SCAN": {"bader_charge_without_and_with_the_hole_e": [0.06, -1.24], "species'_gain_of_bader_electrons_with_the_hole": 0.31, "correction_for_the_hole's_images_already_included_eV": 2.13}}, {"line": "C 1s", "atom": "C6", "which_is": "C in Hacac, bonded to 3 H and C", "atoms_like_it_with_itself": 2, "bond_lengths_ang": {"H": [1.09, 1.09, 1.09], "C": [1.53]}, "height_over_the_clean_face's_outermost_heavy_atom_ang": 1.7, "binding_energy_eV": {"r²SCAN": 289.33, "HSE06": 289.3, "PBEsol": 289.31}, "shifts": [{"from": "free Hacac's C bonded to 3 H and C (the one at 291.21 eV in r²SCAN, 1.49 Å from its heavy neighbour)", "eV": {"HSE06": -1.94}, "initial-state_part_in_r²SCAN_eV": 0.05, "final-state_part_in_r²SCAN_eV": -1.94}], "in_r²SCAN": {"bader_charge_without_and_with_the_hole_e": [0.02, -1.11], "species'_gain_of_bader_electrons_with_the_hole": 0.25, "range_of_the_like_atoms'_initial-state_shifts_from_this_one_eV": [0.0, 0.13], "correction_for_the_hole's_images_already_included_eV": 2.18}}, {"line": "Si 2p3/2", "atom": "Si7", "which_is": "surface Si bonded to 3 Si, and to C of the species", "atoms_like_it_with_itself": 1, "bond_lengths_ang": {"Si": [2.34, 2.34, 2.37], "species C": [2.02]}, "height_over_the_clean_face's_outermost_heavy_atom_ang": -1.0, "binding_energy_eV": {"r²SCAN": 104.16, "HSE06": 104.23, "PBEsol": 104.3}, "shifts": [{"from": "the substrate's own line", "eV": {"r²SCAN": 0.09, "HSE06": 0.12, "PBEsol": 0.07}, "initial-state_part_in_r²SCAN_eV": -0.05, "final-state_part_in_r²SCAN_eV": 0.14}], "in_r²SCAN": {"bader_charge_without_and_with_the_hole_e": [0.78, -0.94], "correction_for_the_hole's_images_already_included_eV": 1.84}}, {"line": "Si 2p3/2", "atom": "Si8", "which_is": "surface Si bonded to 4 Si, and to O of the species", "atoms_like_it_with_itself": 1, "bond_lengths_ang": {"Si": [2.42, 2.42, 2.59, 2.61], "species O": [1.71]}, "height_over_the_clean_face's_outermost_heavy_atom_ang": 0.2, "binding_energy_eV": {"r²SCAN": 105.05, "HSE06": 105.11, "PBEsol": 105.09}, "shifts": [{"from": "the substrate's own line", "eV": {"r²SCAN": 0.97, "HSE06": 1.01, "PBEsol": 0.87}, "initial-state_part_in_r²SCAN_eV": 0.97, "final-state_part_in_r²SCAN_eV": 0.0}], "in_r²SCAN": {"bader_charge_without_and_with_the_hole_e": [0.78, 0.02], "correction_for_the_hole's_images_already_included_eV": 1.82}}], "agreement_of_the_functionals": {"shifts_whose_sign_they_agree_on": 7, "shifts_whose_sign_they_disagree_on": 0, "other_shifts_within_0.1_eV_of_zero_in_one_or_more": 1, "their_mean_span": "0.10 eV, or 8% of the shifts' mean size"}, "clean_face's_top_atoms'_binding_energies_in_r²SCAN_eV": ["Si bonded to 4 Si, 0.0 Å deep: 104.58", "Si bonded to 3 Si, 0.7 Å deep: 103.16", "Si bonded to 4 Si, 1.3 Å deep: 104.15", "Si bonded to 4 Si, 1.8 Å deep: 104.14"], "structure": {"about": "In Å, with z along the outward normal. The atoms with lines are numbered, and the rest of the species and the slab's nearest atoms follow.", "cell_ang": [[13.315, 0.0, 0.0], [-6.657, 11.531, 0.0], [0.0, 0.0, 24.0]], "atoms": ["O1 0.00 0.00 0.00", "C2 -1.66 2.49 -0.65", "O3 -2.45 1.33 -0.38", "C4 0.47 1.29 0.18", "C5 -0.25 2.38 -0.14", "C6 -2.36 3.66 0.02", "Si7 -1.70 2.79 -2.65", "Si8 0.36 -0.75 -1.49", "C 1.83 1.34 0.79", "H -2.36 3.52 1.10", "H -3.39 3.74 -0.32", "H -1.85 4.60 -0.21", "H 0.23 3.33 0.04", "H 2.55 0.80 0.16", "H 2.18 2.37 0.91", "H 1.83 0.85 1.76", "H -1.84 0.59 -0.22", "Si 0.47 2.85 -3.53", "Si -2.84 0.93 -3.50", "Si -2.82 4.72 -3.43", "Si -1.58 -1.01 -2.91", "Si 1.51 0.79 -2.94", "Si 1.47 -2.70 -2.78", "Si 0.48 -1.00 -4.08", "Si -6.21 2.85 -1.63", "Si -5.17 4.71 -2.90", "Si -1.64 6.74 -2.90", "Si 0.49 6.72 -1.63"]}, "run_times": ["the ground state of a slab in VASP, in PBEsol and then r²SCAN, with its answer to a field (102 atoms): 936 s on 16 vCPUs (AMD EPYC).", "the ground state of a slab in VASP, in PBEsol and then r²SCAN and then HSE06 (102 atoms): 1,129 s on 16 vCPUs (AMD EPYC).", "a core hole of a slab in VASP, in PBEsol and then r²SCAN, 8 runs (102 atoms): 313 to 645 s each on 16 vCPUs (AMD EPYC, Intel Xeon).", "a core hole of a slab in VASP, in PBEsol and then r²SCAN and then HSE06, 8 runs (102 atoms): 590 to 924 s each on 16 vCPUs (AMD EPYC, Intel Xeon)."]}